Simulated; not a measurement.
{"formula": "Cd(H2PO3)2·H2O", "space_group": "P-1", "property": "band gap under pressure", "method": {"name": "r²SCAN+rVV10, from cells of slightly less and more volume with the shape and atoms relaxed, at 0 K", "program": "dft", "known_error": "In our tests of r²SCAN on nine mostly stiff crystals without moments, the gap's dE/d ln V was on average 1.0 eV from the measured one and its dE/dP 7 meV per GPa, though a soft crystal's error per GPa can be many times that."}, "notes": ["Its molecules, chains or layers are only weakly bound to one another, so the modulus, and any slope per GPa, is rough.", "The remaining notes are on the crystal's structure and ground state.", "The gap in r²SCAN+rVV10 is typically 20 to 30% too narrow, by our tests."], "structure": {"cell": {"a": 6.739, "b": 7.369, "c": 7.902, "alpha": 113.59, "beta": 111, "gamma": 94.9}, "sites": [["Cd", "2i", 0.0706, 0.2651, 0.3712], ["H", "2i", 0.1368, 0.8435, 0.0646], ["H", "2i", 0.1357, 0.4377, 0.9404], ["H", "2i", 0.31, 0.7698, 0.9758], ["H", "2i", 0.3714, 0.9501, 0.5994], ["H", "2i", 0.3944, 0.2551, 0.1264], ["H", "2i", 0.4841, 0.3104, 0.6987], ["P", "2i", 0.188, 0.2582, 0.8401], ["P", "2i", 0.3888, 0.7477, 0.5311], ["O", "2i", -0.0018, 0.0799, 0.7678], ["O", "2i", 0.1577, 0.7758, 0.9397], ["O", "2i", 0.1908, 0.6217, 0.5213], ["O", "2i", 0.2508, 0.2716, 0.6788], ["O", "2i", 0.3686, 0.6744, 0.3094], ["O", "2i", 0.3888, 0.2529, 0.3262], ["O", "2i", 0.4083, 0.2571, 0.0043]], "relaxed_in": "r²SCAN+rVV10", "starting_structure": "a measured one from the Crystallography Open Database"}, "values": {"gap_slope_with_pressure_meV_per_GPa": 44.4, "gap_slope_with_log_volume_eV": -1.47, "least_direct_gap_slope_with_log_volume_eV": -1.09, "hydrostatic_bulk_modulus_GPa": 33.0}, "ground_state": {"method": "r²SCAN+rVV10", "program": "dft", "energy_above_hull_meV_per_atom": 9, "band_gap_eV": 5.77, "magnetic_order": "none"}, "notes_on_the_results": {"notes": ["With 2% less and more volume (steps of 0.02 in ln V), and the shape and atoms relaxed, the pressure changes by +0.69 and −0.63 GPa, which is a bulk modulus of 33.0 GPa. Each 1% of volume changes a by 0.11%, b by 0.62% and c by 0.23%, and the angles too.", "The r²SCAN+rVV10 gap changes by +28 meV when squeezed and by −30 meV when stretched, so dE/d ln V is −1.47 eV and dE/dP is 44.4 meV per GPa.", "The least direct gap changes by +20 meV when squeezed and by −23 meV when stretched, so its dE/d ln V is −1.09 eV and its dE/dP is 32.8 meV per GPa."]}, "run_times": {"this_property": ["r²SCAN+rVV10 relaxation in a fixed cell, 11 runs (32 atoms, 150 k-points): from 24 s (1 step) to 92 s (9 steps) on 16 vCPUs (AMD EPYC), summing to 11 min.", "r²SCAN+rVV10 single point with band energies, 3 runs (32 atoms, 36 k-points): from 9 s (bands at 41 k-points) to 10 s (bands at 40 k-points) on 16 vCPUs (AMD EPYC), summing to 28 s.", "Together these used 2.9 vCPU-hours."]}}